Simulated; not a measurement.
{"formula": "Cu2HgGeSeS3", "space_group": "Cm", "property": "doping limits", "method": {"name": "r²SCAN supercells of the charged native defects, at one k-point, corrected for their size, and set against HSE06's band edges", "program": "VASP 6.6.1, with our DFT code for the band edges and the permittivity, and pydefect 0.10.1 for the correction", "known_error": "Where two crystals' limits differed by 0.75 eV or more, the one with the lower value had reached the higher measured carrier density in 26 of 26 p-type pairs, mostly against three oxides, and 36 of 47 n-type ones, and in wide gaps the limits can be too hopeful by 0.7 eV or more."}, "notes": ["A limit is the Fermi level at which the first of these native defects costs nothing, and says nothing of whether a dopant dissolves or is shallow.", "The remaining notes are on the crystal's structure and ground state.", "r²SCAN puts Cu's and Ag's filled d levels too high, so such a compound's gap is typically 0.6 to 1.1 eV too narrow, and can close."], "values": {"host_band_gap_eV": 0.94, "p_type_limit_above_valence_band_eV": 0.16, "n_type_limit_below_conduction_band_eV": 0.15, "growth_for_these_limits": "the best for each doping"}, "structure": {"cell": {"a": 7.894, "b": 7.877, "c": 6.596, "beta": 126.21}, "sites": [["Cu", "4b", 0, 0.2351, 0], ["Hg", "2a", 0.4911, 0, 0.4839], ["Ge", "2a", 0.9815, 0, 0.4806], ["Se", "2a", 0.3548, 0, 0.7649], ["S", "2a", 0.8938, 0, 0.7505], ["S", "4b", 0.3546, 0.2751, 0.2156]], "relaxed_in": "r²SCAN", "starting_structure": "a calculated one from the Open Quantum Materials Database"}, "ground_state": {"method": "r²SCAN", "program": "our DFT code", "energy_above_hull_meV_per_atom": 24, "magnetic_order": "none"}, "notes_on_the_results": {"notes": ["The limits are from vacancies of Cu, Hg, Ge, Se and S; interstitial Cu, Hg, Ge, Se and S; the antisites S on Cu, S on Hg, S on Ge, Se on Cu, Se on Hg, Se on Ge, Cu on S, Cu on Se, Hg on S, Hg on Se, Hg on Cu, Ge on Cu, Ge on Hg, Cu on Hg, Cu on Ge, Hg on Ge, Ge on S and Ge on Se. Net charges are in brackets, with any spin. With its electrons paired, each is taken at its usual charges, or, if it has none, at growing charges of both signs, up to one that is too great for it, and beyond 4 only as far as its ions' full charges lead. Unpaired electrons are tried where one of those states has a level for them. A listed state needn't be the defect's stable one anywhere in the gap, and at a high charge may include carriers that the host traps beside it. The supercell has 48 atoms, and its images lie 10.3 Å apart. There, at one mean-value k-point, away from Γ, VASP relaxed 124 defect structures with PBEsol, and then, with r²SCAN, each defect's best at each charge that it held. A relaxation stops, often at its first step in the second functional, once it is predicted to gain under 4 meV more in the first or 8 meV in the second, and that gain is counted. One that runs out of steps may have up to 50 meV left. The size correction (after Kumagai and Oba) uses a static permittivity of 12.9 to 16.3 by axis, from our DFT code's perturbation theory with r²SCAN. That functional gives this crystal a direct gap of only 0.24 eV, so the permittivity is a rough one, from a coarse k-mesh that avoids the points of high symmetry.", "Aligned by the mean electrostatic potential, HSE06's valence-band top lies 0.58 eV below r²SCAN's, and its conduction-band bottom 0.12 eV above r²SCAN's, whose gap is 0.24 eV with the supercell's settings. These values leave out spin–orbit coupling, which hardly changes the ground state's gap. The chemical potentials are bounded by the crystal's competing phases, calculated in our DFT code with r²SCAN at 0 K. Any lower form of its own formula is ignored. These energies put the crystal 24 meV per atom above its competing phases of other formulas, which is within the functional's error, so it is taken as level with them, which narrows the chemical potentials' range or fixes them.", "p-type limit: 0.16 eV, counted from the valence-band top into the gap. With the Fermi level there, Hg on Cu (+) costs nothing. By HSE06's edges that is too near the edge to tell whether p-type doping is hindered. This is with chemical potentials, counted from the elements at 0 K, of −0.35 eV for Cu, −0.01 eV for Hg, 0.00 eV for Ge, −0.51 eV for Se and −0.60 eV for S, in equilibrium with elemental Ge, solid GeS₂ from the Materials Project, solid HgSe from the Materials Project, solid Cu₅Ge₂S₇ (structure by analogy) and solid Hg₂GeSe₄ from the Materials Project. The limit depends on how stable solid Cu₅Ge₂S₇ really is, for which only a predicted structure was used.", "In that growth, with the Fermi level at the valence-band top, the formation energies, in the order in which the donors would pin it, are −0.16 eV for Hg on Cu (+), −0.02 eV for Ge on Hg (2+), 0.10 eV for Ge on Cu (3+), 0.42 eV for Ge on Cu (2+, spin 1/2), 0.23 eV for Ge on Hg (+, spin 1/2), 0.98 eV for interstitial Hg (2+), 0.57 eV for interstitial Cu (+), 1.25 eV for Hg on S (2+), 0.71 eV for Ge on Cu (+), 1.47 eV for Hg on Se (2+), 0.74 eV for Hg on S (+, spin 1/2), 1.61 eV for interstitial Ge (2+), 3.24 eV for interstitial Ge (4+), 1.26 eV for Hg on Se (+, spin 1/2), 1.99 eV for interstitial Hg (+, spin 1/2), 2.42 eV for Se on Cu (+), 2.57 eV for Se on Hg (+, spin 1/2), 2.60 eV for Cu on S (+), 2.78 eV for Cu on Se (+) and 3.57 eV for S on Ge (+, spin 1/2). Where a defect costs more at a greater charge, by these energies it never takes that charge with the Fermi level in the gap. Hg on Cu (+) has 3 S at 2.55 Å and 1 Se at 2.65 Å, where Cu had 3 S at 2.29 Å and 1 Se at 2.44 Å.", "n-type limit: 0.15 eV, counted from the conduction-band bottom into the gap. With the Fermi level there, the Cu vacancy (−) costs nothing. By HSE06's edges that is too near the edge to tell whether n-type doping is hindered. This is in the same growth. The limit depends on how stable solid Cu₅Ge₂S₇ really is, for which only a predicted structure was used.", "In that growth, with the Fermi level at the conduction-band bottom, the formation energies, in the order in which the acceptors would pin it, are −0.15 eV for the Cu vacancy (−), −0.14 eV for Cu on Hg (−), 0.23 eV for the Hg vacancy (2−), 0.92 eV for the Se vacancy (2−), 1.67 eV for Cu on Ge (3−), 1.14 eV for the S vacancy (2−), 1.18 eV for Cu on Ge (2−, spin 1/2), 1.19 eV for Hg on Ge (2−), 2.39 eV for Cu on Se (3−), 3.21 eV for the Ge vacancy (4−), 2.63 eV for Cu on S (3−), 1.77 eV for Ge on Se (2−), 1.85 eV for Ge on S (2−), 2.07 eV for Hg on S (2−), 2.11 eV for Hg on Se (2−), 4.27 eV for Hg on S (4−), 3.28 eV for the Ge vacancy (3−, spin 1/2), 3.34 eV for Hg on Se (3−, spin 1/2), 4.53 eV for Hg on Se (4−), 1.22 eV for Ge on Se (−, spin 1/2), 1.38 eV for Ge on S (−, spin 1/2), 2.86 eV for Cu on S (2−, spin 1/2), 1.44 eV for the Se vacancy (−, spin 1/2), 1.50 eV for the S vacancy (−, spin 1/2), 1.64 eV for Hg on S (−, spin 1/2), 1.72 eV for Hg on Se (−, spin 1/2), 1.81 eV for Hg on Ge (−, spin 1/2), 3.63 eV for interstitial S (2−), 3.93 eV for interstitial Se (2−), 2.01 eV for Cu on Se (−), 3.07 eV for interstitial S (−, spin 1/2), 3.26 eV for Cu on S (−) and 3.73 eV for interstitial Se (−, spin 1/2). Where a defect costs more at a greater charge, by these energies it never takes that charge with the Fermi level in the gap. Around the Cu vacancy (−), its 3 nearest S (at first 2.29 Å away) move about 0.05 Å inwards, and its nearest Se (at first 2.44 Å away) moves about 0.15 Å inwards.", "The S vacancy (2+), the S vacancy (+), the Se vacancy (2+), the Se vacancy (+), interstitial Ge (3+), S on Cu (3+), S on Cu (+), S on Cu (2+), S on Hg (4+), S on Hg (2+), S on Hg (3+), S on Hg (+), S on Ge (2+), Se on Cu (3+), Se on Cu (2+), Se on Hg (4+), Se on Hg (2+), Se on Hg (3+), Se on Ge (2+), Se on Ge (+), Cu on S (3+), Cu on S (2+), Cu on Se (3+), Cu on Se (2+), Hg on S (4+), Hg on S (3+), Hg on Se (4+) and Hg on Se (3+) are left out, since each doesn't hold that charge here, and takes electrons from the valence band or from distant atoms. Hg on S (3−) is left out, since it doesn't hold that charge here, and gives electrons to the conduction band or to distant atoms. Whether a defect holds a charge was tested only in PBEsol or r²SCAN, so a state that is left out might be held with the Fermi level between r²SCAN's band edge and HSE06's. The p-type limit lies beyond r²SCAN's own band edge, so such a state could pin the Fermi level sooner. A hole or an electron in a wide orbital that is made of a band's own states is taken to move with that band's edge from r²SCAN to HSE06. The formation energies above include that change, which is 1.16 eV for interstitial Ge (4+), 0.58 eV for S on Ge (+, spin 1/2), 0.58 eV for Se on Hg (+, spin 1/2), 1.16 eV for Cu on S (+), 1.16 eV for Cu on Se (+), 1.16 eV for Hg on S (2+), 1.16 eV for Hg on Se (2+), 0.58 eV for Hg on Se (+, spin 1/2), 0.58 eV for the S vacancy (−, spin 1/2), 0.58 eV for the Se vacancy (−, spin 1/2), 0.58 eV for the Ge vacancy (3−, spin 1/2), 0.12 eV for interstitial Se (−, spin 1/2), 1.16 eV for Cu on S (−), 0.58 eV for Cu on S (2−, spin 1/2), 0.25 eV for Hg on Se (4−), 0.12 eV for Hg on Se (3−, spin 1/2) and 0.58 eV for Hg on Ge (−, spin 1/2)."]}, "run_times": {"this_property": ["Our DFT code, r²SCAN single point (8 atoms, 60 k-points): 10 s on 4 vCPUs (AMD EPYC).", "Our DFT code, HSE06 single point with band energies, 2 runs (8 atoms, 100 k-points): 84 s (bands at 3 k-points) and 1.8 min (bands at 5 k-points) on 16 vCPUs (AMD EPYC).", "Our DFT code, HSE06 single point (8 atoms, 100 k-points): 56 s on 16 vCPUs (AMD EPYC).", "Our DFT code, r²SCAN single point with band energies (8 atoms, 128 k-points, bands at 4 k-points): 15 s on 4 vCPUs (AMD EPYC).", "Our DFT code, r²SCAN DFPT permittivity and Born charges with their ground state (8 atoms, 60 k-points): 2.8 min on 16 vCPUs (AMD EPYC).", "Our DFT code, r²SCAN DFPT Γ-point phonons with their ground state (8 atoms, 60 k-points): 13 min on 16 vCPUs (AMD EPYC).", "pydefect, finite-size charge corrections, 177 runs: 2 to 4 s each on 4 vCPUs, summing to 6.4 min.", "Its runs, timed or not, include those on the perfect crystal, and any on an element, but not those behind its hull of competing phases."]}}